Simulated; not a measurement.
{"formula": "TmZn3P3", "space_group": "P6_3/mmc", "property": "refractive index and optical absorption", "method": {"name": "r²SCAN by independent particles, moved to HSE06's gap, without excitons, local fields, phonons or spin–orbit coupling", "program": "our DFT code", "known_error": "We have no test with 4f electrons held in the core, and in our tests on 54 other crystals with direct gaps over 1.2 eV, it missed the refractive index measured below the gap by 3% on average."}, "notes": ["The 4f electrons of Tm are held in the core, so every transition from or to them is missing, and the real crystal can absorb light below these onsets.", "The onsets share the error of HSE06's gap. In our tests on six semiconductors with 4f electrons in the core, HSE06's gap was narrower than the measured one, mostly an edge of absorption, by 0.35 eV on average and by up to 0.6.", "The remaining notes are on the crystal's structure and ground state.", "Tm is calculated as trivalent, with its 4f electrons held in the core, so their moment and levels are left out. Its PAW file is pslibrary's, regenerated with an added f projector that was set by agreement with VASP.", "Tm's empty 4f level may really lie below the conduction band, and narrow the gap."], "caution": "Some of these results are doubtful; see the notes after them.", "structure": {"cell": {"a": 3.95, "c": 19.681}, "sites": [["Tm", "2a", 0, 0, 0], ["Zn", "2c", "1/3", "2/3", 0.25], ["Zn", "4f", "1/3", "2/3", 0.6283], ["P", "2d", "1/3", "2/3", 0.75], ["P", "4f", "1/3", "2/3", 0.083]], "relaxed_in": "r²SCAN", "starting_structure": "a guess, made by putting other elements into another crystal's structure, and relaxing or resizing it with learned potentials"}, "values": {"refractive_index_at_long_wavelengths": 3.28, "electronic_permittivity": 10.8, "refractive_index_at_589_nm": 3.9, "refractive_index_at_589_nm_by_polarisation": {"across c": 3.89, "along c": 3.92}, "birefringence_at_long_wavelengths": 0.032, "birefringence_at_589_nm": 0.039, "abbe_number": null, "onset_of_direct_absorption_at_1_per_μm_eV": 2.19, "onset_above_band_gap_eV": 1.32, "onset_of_direct_absorption_at_10_per_μm_eV": 2.5, "direct_absorption_at_589_nm_per_μm": 0.025, "efficiency_of_an_ideal_solar_cell_0.5_μm_thick_by_direct_absorption_percent": 5.5}, "ground_state": {"method": "r²SCAN", "program": "our DFT code", "energy_above_hull_meV_per_atom": 0, "magnetic_order_without_4f_moments": "none"}, "notes_on_the_results": {"notes": ["Every transition is moved up by 0.48 eV, which makes the least direct gap 2.06 eV, as in HSE06. The band gap in HSE06 is 0.87 eV, and without phonons nothing is absorbed between the two.", "The transition across r²SCAN's least direct gap, at Γ, is weak: its Kane energy 2|p|²/m is 0.10 eV, as a mean over polarisations (0.15 across c and 0.00 along c). That is summed over the 2 transitions within about 0.03 eV of the lowest. The first transition at that point whose mean Kane energy is 1 eV or more lies 0.18 eV higher.", "Some polarisation reaches 1 per μm at 2.17 eV, and at 2.36 eV all of them do, a spread of 0.19 eV. By axis, it is first reached at 2.17 eV across c and 2.36 eV along c.", "Up to 9 eV, the mean ε₂, smoothed by 0.1 eV, has a peak of 20 at 3.5 eV.", "Light of 589 nm lies above the direct gap, so the index there is the real part of a complex one, which we haven't tested and which can change fast with the wavelength. The mean index rises by 0.6410 from 656 to 486 nm, for an Abbe number of 4.5, which doesn't count, since the crystal absorbs at or near those wavelengths.", "Sunlight (AM1.5G) offers 52.1 mA/cm² above the band gap of 0.87 eV, of which a film 500 nm thick on a mirror, with no reflection at its front, absorbs 11.0 by direct transitions. With only the radiative loss of a perfect absorber with that gap, a film's efficiency would be 5.5%. With so indirect a gap a real film also absorbs with a phonon's help, as silicon does, and could be far more efficient.", "The remaining notes are on the crystal's structure and ground state.", "At its size, the gap in r²SCAN is typically 20 to 40% too narrow, by our tests, and can be under half the real one."]}, "run_times": {"this_property": ["Our DFT code, HSE06 single point with band energies (14 atoms, 98 k-points, bands at 3 k-points): 2.5 min on 16 vCPUs (Intel Xeon).", "Our DFT code, r²SCAN single point with independent-particle optics (14 atoms, 162 k-points, 125 bands, k·p interpolation between the k-points): 1.8 min on 4 vCPUs (Intel Xeon).", "Our DFT code, r²SCAN single point with independent-particle optics (14 atoms, 162 k-points, 1 k-point for the optics, 33 empty bands): 43 s on 4 vCPUs (Intel Xeon).", "Together these used 50 vCPU-minutes."]}}